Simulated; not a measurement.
{"formula": "C12H12N2O2", "space_group": "P2_1/c", "property": "band gap under pressure", "method": {"name": "r²SCAN+rVV10, from cells of slightly less and more volume with the shape and atoms relaxed, at 0 K", "program": "dft", "known_error": "In our tests of r²SCAN on nine mostly stiff crystals without moments, the gap's dE/d ln V was on average 1.0 eV from the measured one and its dE/dP 7 meV per GPa, though a soft crystal's error per GPa can be many times that."}, "notes": ["Its molecules, chains or layers are only weakly bound to one another, so the modulus, and any slope per GPa, is rough.", "The remaining notes are on the crystal's structure and ground state.", "In a crystal of molecules, the gap in r²SCAN+rVV10 was typically 35 to 45% narrower than by G₀W₀ in our tests."], "structure": {"cell": {"a": 5.344, "b": 7.572, "c": 11.681, "beta": 89.74}, "sites": [["C", "4e", 0.0268, 0.0264, 0.2275], ["C", "4e", 0.0928, 0.002, 0.341], ["C", "4e", 0.1381, 0.0062, 0.0161], ["C", "4e", 0.1852, 0.5339, 0.641], ["C", "4e", 0.3165, 0.5831, 0.8654], ["C", "4e", 0.4624, 0.6419, 0.7747], ["H", "4e", -0.0272, 0.0505, 0.4089], ["H", "4e", 0.1452, 0.5938, 0.2938], ["H", "4e", 0.2441, 0.5914, 0.4663], ["H", "4e", 0.3685, 0.1673, 0.9368], ["H", "4e", 0.3779, 0.606, 0.9524], ["H", "4e", 0.3632, 0.2109, 0.7097], ["O", "4e", 0.2274, 0.1792, 0.9923], ["N", "4e", 0.3995, 0.6181, 0.6649]], "relaxed_in": "r²SCAN+rVV10", "starting_structure": "a measured one from the Crystallography Open Database"}, "values": {"gap_slope_with_pressure_meV_per_GPa": -96.9, "gap_slope_with_log_volume_eV": 1.37, "least_direct_gap_slope_with_log_volume_eV": 1.53, "hydrostatic_bulk_modulus_GPa": 14.1}, "ground_state": {"method": "r²SCAN+rVV10", "program": "dft", "energy_above_hull_meV_per_atom": 209, "band_gap_eV": 3.59, "magnetic_order": "none"}, "notes_on_the_results": {"notes": ["With 2% less and more volume (steps of 0.02 in ln V), and the shape and atoms relaxed, the pressure changes by +0.31 and −0.26 GPa, which is a bulk modulus of 14.1 GPa. Each 1% of volume changes a by 0.16%, b by 0.69% and c by 0.15%, and the angles too.", "The r²SCAN+rVV10 gap changes by −28 meV when squeezed and by +27 meV when stretched, so dE/d ln V is 1.37 eV and dE/dP is −96.9 meV per GPa.", "The least direct gap changes by −31 meV when squeezed and by +30 meV when stretched, so its dE/d ln V is 1.53 eV and its dE/dP is −108.5 meV per GPa.", "The remaining notes are on the crystal's structure and ground state.", "Its volume ends 7% smaller and its cell's b ends 7% shorter than in the measured structure from which it began. The calculation leaves out thermal and zero-point expansion."]}, "run_times": {"this_property": ["r²SCAN+rVV10 relaxation in a fixed cell, 9 runs (56 atoms, 105 k-points): from 23 s (4 steps) to 1.9 min (9 steps) on 16 vCPUs (Intel Xeon), summing to 9.3 min.", "r²SCAN+rVV10 single point with band energies, 3 runs (56 atoms, 24 k-points): from 11 s (bands at 28 k-points) to 19 s (bands at 33 k-points) on 16 vCPUs (Intel Xeon), summing to 42 s.", "Together these used 2.7 vCPU-hours."]}}